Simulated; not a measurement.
{"formula": "Y3Mg3AgAu2", "space_group": "P-62m", "property": "surface energy and work function", "of": {"face": "(1 1 -2 1)", "terminations": ["half a plane of MgAg, with 2 Au at 1.38 Å beneath it as cut", "half a plane of MgAg, with Y at 0.47 Å beneath it as cut"]}, "method": {"name": "r²SCAN on a slab", "program": "dft", "known_error": "In our r²SCAN tests, work functions were 0.2 eV too low on average and up to 0.7 (37 faces of 16 crystals), and five elements' mean surface energies within 21% of measurement; compounds' are untested."}, "notes": ["The surface stress is rough: in our test on one face of a metal, it went from 0.8 to 1.9 N/m with the mesh and the thickness.", "The cut leaves half of one plane on each side, and a face that ends in a whole plane can have very different values.", "The cut breaks 13.5 Y–Mg (3.27 to 3.43 Å), 8.1 Y–Au (3.06 Å), 4.0 Mg–Ag (2.77 Å), 4.0 Mg–Au (2.95 Å), 2.0 Y–Ag (3.20 Å) and 1.3 Mg–Mg (3.31 Å) bonds per nm², for the two new faces together.", "The slab's two sides differ, so its energy and stress are their means, and any pair of numbers is in the order of the terminations.", "The slab is bare and stoichiometric. A learned potential (PET-OMat) chose its cut and starting positions, from which r²SCAN relaxed it, with its middle held. A reconstruction may have been missed, and no other thickness was tried.", "The values leave out spin–orbit coupling."], "structure": {"cell": {"a": 7.694, "c": 4.013}, "sites": [["Y", "3f", 0.4158, 0, 0], ["Mg", "3g", 0.7518, 0, 0.5], ["Ag", "1a", 0, 0, 0], ["Au", "2d", "1/3", "2/3", 0.5]], "relaxed_in": "r²SCAN", "starting_structure": "a calculated one from the Open Quantum Materials Database", "slab": {"atoms": 72, "thickness_A": 11.1, "surface_cell": {"a": 8.68, "b": 17.36, "gamma": 79.7}}}, "values": {"mean_surface_energy_J_per_m2": 1.13, "work_function_eV": [3.56, 3.57], "mean_tensile_surface_stress_averaged_over_directions_N_per_m": 0.4, "outer_atoms_move_out_from_slab_middle_A": [{"Mg": -0.08, "Ag": -0.09}, {"Mg": -0.05, "Ag": -0.11}]}, "ground_state": {"method": "r²SCAN", "program": "dft", "energy_above_hull_meV_per_atom": 0, "magnetic_order": "none"}, "notes_on_the_results": {"notes": ["Another cut of this face gives 1.07 J/m², as the mean of its two sides."]}, "run_times": {"this_property": ["The learned potential PET-OMat, first guess at the structure, which DFT may not use (9 atoms): 11 s on 4 vCPUs (AMD EPYC).", "The learned potential PET-OMat, screening and relaxations of candidate slabs, 3 runs (at most 112 atoms): from 16 s (1 face) to 2.5 min (10 faces) on 16 vCPUs, summing to 3.3 min.", "r²SCAN relaxation in a fixed cell, 6 runs (cell with vacuum): from 21 s (27 atoms, 25 k-points, 4 steps) to 8.3 min (72 atoms, 15 k-points, 7 steps) on 16 vCPUs (Intel Xeon), summing to 14 min.", "r²SCAN single point, 8 runs: from 41 s (27 atoms, 64 k-points, cell with vacuum) to 5.7 min (72 atoms, 28 k-points, cell with vacuum) on 16 vCPUs (Intel Xeon), summing to 19 min.", "r²SCAN single point, 3 runs (9 atoms): from 41 s (1,088 k-points) to 2.5 min (1,176 k-points) on 4 vCPUs (Intel Xeon), summing to 5.5 min.", "Together these used 9.9 vCPU-hours.", "These runs were for 6 cuts of its faces together."]}}